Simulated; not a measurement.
{"formula": "Y2Cr3O12", "space_group": "Fddd", "property": "band gap", "method": {"name": "HSE06, without phonons or spin–orbit coupling, but for the values that name the coupling", "program": "dft", "known_error": "We have no test on chromates, and in our tests on 35 oxides of other early transition metals with wide gaps, HSE06 lay 1.0 eV above the measured edge of absorption on average."}, "notes": ["The chromate ion also absorbs light below this gap, by an excitation within the ion, so the gap is no edge of absorption."], "caution": "The crystal's structure or ground state is in some doubt; see the notes after the results.", "structure": {"origin_choice": 2, "cell": {"a": 6.214, "b": 10.085, "c": 30.185}, "sites": [["Y", "16g", 0.125, 0.125, 0.2949], ["Cr", "8a", 0.125, 0.125, 0.125], ["Cr", "16g", 0.125, 0.125, 0.4607], ["O", "32h", 0.0246, 0.2808, 0.3434], ["O", "32h", 0.0349, 0.2867, 0.6807], ["O", "32h", 0.0451, 0.2837, 0.0092]], "relaxed_in": "r²SCAN", "starting_structure": "a calculated one from the Materials Project"}, "values": {"band_gap_eV": 3.35, "gap_type": "direct", "valence_top_at": "Γ", "conduction_bottom_at": "Γ", "least_direct_gap_eV": 3.35, "band_gap_with_spin_orbit_eV": 3.35}, "ground_state": {"method": "r²SCAN", "program": "dft", "energy_above_hull_meV_per_atom": 13, "band_gap_eV": 2.29, "magnetic_order": "none"}, "notes_on_the_results": {"notes": ["Spin–orbit coupling doesn't change the gap in r²SCAN on this structure, and so is taken not to change HSE06's.", "The remaining notes are on the crystal's structure and ground state.", "The crystal lies 13 meV per atom above another structure of this formula, one built by analogy with a form of Y₂Mo₃O₁₂, in space group Pba2."]}, "run_times": {"this_property": ["HSE06 single point with band energies (34 atoms, 32 k-points, bands at 1 k-point): 70 s on 16 vCPUs (AMD EPYC).", "r²SCAN+SOC single point with band energies (34 atoms, 24 k-points, with a search for the band edges over many further k-points): 39 s on 16 vCPUs (AMD EPYC).", "Together these used 29 vCPU-minutes.", "Of these, the runs added for a study of the band edges with spin–orbit coupling (methods run: r²SCAN+SOC) used 10 vCPU-minutes.", "A calculation may also rest on runs that weren't added for it."]}}